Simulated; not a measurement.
{"formula": "Pd(SO4)2", "space_group": "C2/m", "property": "lattice thermal conductivity", "of": {"temperature_K": 300}, "method": {"name": "the phonons' Boltzmann equation with three-phonon, four-phonon and isotope scattering, and wave-like tunnelling between branches, on forces from r²SCAN+rVV10", "program": "The DFT code, and phono3py 4.13, with our own scripts for the force constants, the four-phonon rates and the isotopes' scattering", "known_error": "In our test of r²SCAN+rVV10 near 300 K on 14 crystals of layers or chains, and none of molecules, it was typically a factor of 1.4 from the measured value, and mostly too high. Our first tests had four-phonon rates from the quartic constants alone. With this record's method, on r²SCAN's or r²SCAN+rVV10's forces from the DFT code, 68 crystals' conductivities near 300 K lay a median of 12% above their measured values, and missed them by a factor of 1.3 on average. Most of those have no molecular ion."}, "notes": ["The crystal is taken as perfectly ordered, and any mixing of its elements on one kind of site, as in a solid solution, would usually lower the conductivity, and greatly if their masses differ widely.", "The conductivity is a mean over directions, for the perfect lattice as it is at 0 K, whether or not that survives to this temperature.", "The force constants were fitted to the forces in 128 randomly displaced supercells, with Born charges found by perturbation theory with r²SCAN.", "Across weak bonds the value is the least sure: in three layered crystals, other random supercells moved it by 11 to 24%, and the ratio of the best direction to the worst by up to 37%.", "The strongest bonds set the cubic forces' share, which says little of a loosely held atom.", "The carriers' medians are weighted by the heat that each mode carries, and that of the free path needn't be the product of the other two. These medians follow whichever modes still carry the heat, so more scattering can raise them.", "The carriers' speed along a direction is only its part that way, and the figures that name no direction are of the mean.", "Branches are counted from the lowest at each wavevector.", "The phonons' mesh has 770 wavevectors, and a listed mode's share of the heat is that of all its equivalent wavevectors together. The modes nearest Γ also stand for the longer waves that the mesh misses, so their shares, and those of the lowest frequencies, depend on the mesh.", "Tunnelling between branches is in the conductivity, and is left out of the shares of the heat and of the medians.", "An element's sites are numbered in the order in which the structure lists them.", "Wavevectors q are in the reciprocal axes of the conventional cell.", "The remaining notes are on the crystal's structure and ground state.", "In our tests on compounds of Rh, Ir, Pd, Pt or Au with oxygen or a halogen, the gap in r²SCAN+rVV10 was typically 30 to 50% narrower than HSE06's, which may itself be too wide."], "caution": "The crystal's structure or ground state is in some doubt; see the notes after the results.", "structure": {"cell": {"a": 9.518, "b": 6.59, "c": 4.55, "beta": 100.8}, "sites": [["Pd", "2a", 0, 0, 0], ["S", "4i", 0.1966, 0, 0.6576], ["O", "4i", 0.1748, 0, 0.321], ["O", "4i", 0.3467, 0, 0.7636], ["O", "8j", 0.115, 0.1754, 0.7654]], "relaxed_in": "r²SCAN+rVV10", "starting_structure": "a calculated one from the Alexandria database"}, "values": {"conductivity_W_per_m_K": 6.3, "conductivity_by_axis_W_per_m_K": {"a": 2.0, "b": 0.74, "c": 17}, "principal_conductivities_W_per_m_K": [0.74, 1.4, 17], "isotopically_pure_conductivity_W_per_m_K": 6.3, "conductivity_in_100_nm_grains_W_per_m_K": 5.0, "conductivity_by_axis_within_one_100_nm_grain_W_per_m_K": {"a": 1.6, "b": 0.62, "c": 13}, "frequency_below_which_heat_is_carried_in_100_nm_grains_cm-1": {"50%": 88, "90%": 316}, "percent_of_heat_by_the_lowest_three_branches_in_100_nm_grains": 51, "lattice_thermal_diffusivity_mm2_per_s": 3.1, "isochoric_heat_capacity_MJ_per_m3_K": 2.05, "heat_carriers": {"median_free_path_nm": 16, "median_speed_km_per_s": 2.7, "median_lifetime_ps": 4.8, "percent_of_heat_capacity_that_carries_half_the_heat": 4.0}, "heat_carriers_along_the_best_direction": {"median_speed_km_per_s": 2.8, "median_lifetime_ps": 4.4, "percent_of_heat_capacity_that_carries_half_the_heat": 3.5}, "heat_carriers_along_the_worst_direction": {"median_speed_km_per_s": 1.1, "median_lifetime_ps": 6.1, "percent_of_heat_capacity_that_carries_half_the_heat": 0.73}, "frequency_below_which_heat_is_carried_cm-1": {"50%": 80, "90%": 299}, "percent_of_heat_by_frequency_cm-1": {"0 to 50": 32, "50 to 100": 30, "100 to 150": 12, "150 to 200": 5, "200 to 250": 5, "250 to 300": 5, "300 to 350": 4, "350 to 400": 1, "over 400": 5}, "percent_of_heat_by_branch": {"1": 13, "2": 16, "3": 29, "4": 11, "5": 5, "6": 3, "7 to 33": 22}, "modes_that_carry_the_most_heat": [{"branch": 3, "at": "q = (0, 0, 1/11)", "equivalent_wavevectors": 2, "frequency_cm-1": 41, "speed_km_per_s": 6.1, "lifetime_ps": 35, "percent_of_heat": 3.3}, {"branch": 3, "at": "q = (0, 1/7, 1/11)", "equivalent_wavevectors": 4, "frequency_cm-1": 44, "speed_km_per_s": 5.7, "lifetime_ps": 21, "percent_of_heat": 3.1}, {"branch": 3, "at": "q = (1/5, 0, −1/11)", "equivalent_wavevectors": 2, "frequency_cm-1": 42, "speed_km_per_s": 5.6, "lifetime_ps": 31, "percent_of_heat": 2.5}, {"branch": 3, "at": "q = (1/5, 1/7, −1/11)", "equivalent_wavevectors": 4, "frequency_cm-1": 45, "speed_km_per_s": 5.0, "lifetime_ps": 18, "percent_of_heat": 2.0}, {"branch": 3, "at": "q = (1/5, 0, −2/11)", "equivalent_wavevectors": 2, "frequency_cm-1": 80, "speed_km_per_s": 5.8, "lifetime_ps": 18, "percent_of_heat": 1.1}, {"branch": 3, "at": "q = (0, 1/7, 2/11)", "equivalent_wavevectors": 4, "frequency_cm-1": 82, "speed_km_per_s": 5.6, "lifetime_ps": 8.9, "percent_of_heat": 1.0}, {"branch": 3, "at": "q = (1/5, 1/7, −2/11)", "equivalent_wavevectors": 4, "frequency_cm-1": 81, "speed_km_per_s": 5.4, "lifetime_ps": 9.4, "percent_of_heat": 1.0}, {"branch": 2, "at": "q = (1/5, 0, 0)", "equivalent_wavevectors": 2, "frequency_cm-1": 16, "speed_km_per_s": 2.9, "lifetime_ps": 42, "percent_of_heat": 1.0}], "heat_capacity_weighted_anharmonic_linewidth_percent_of_frequency": 1.3, "cubic_forces_at_classical_thermal_displacements_percent_of_harmonic": 13, "four_phonon_percent_of_heat_carrying_phonons_scattering": 10, "tunnelling_percent_of_conductivity": 3}, "ground_state": {"method": "r²SCAN+rVV10", "program": "dft", "energy_above_hull_meV_per_atom": 0, "magnetic_order": "none"}, "notes_on_the_results": {"notes": ["The isotopes' scattering is by Tamura's formula, with each atom's density of modes from our own sum over 30,303 wavevectors, in place of phono3py's widths.", "The four-phonon rates are our own sum of the golden rule. Beside the quartic constants, their amplitude has the cubic ones in second order, which cancel much of the quartic term where stiff bonds swing.", "Resonances, which the three-phonon rates already count, are subtracted from the four-phonon ones, and a rate that then falls below zero is set to zero.", "The direction of the lowest principal value lies along b.", "The conductivity would be 14% higher without four-phonon scattering, and 15% lower in the relaxation-time approximation.", "Our own correction for the longest sound waves, which phono3py's mesh samples poorly, gives 7% of the conductivity.", "The grains' walls are taken to scatter every phonon. The conductivity in grains includes 0.19 W/(m K) of tunnelling, which was calculated again with the walls' scattering added to the modes' widths. The values by axis within one grain include tunnelling.", "By the fitted force constants, the lowest optical mode at Γ is 85 cm⁻¹, moving the atoms mostly along b, with 75% of its kinetic energy on O (46% on O2 and 23% on O3) and 25% on S; and the lowest mode of the waves that double the cell, at q = (1/2, 1/2, 0), is 22 cm⁻¹, with 42% of its kinetic energy on O (21% on O3 and 11% on O1), 37% on Pd and 21% on S. Under 40 cm⁻¹ the fit can be off by tens of cm⁻¹, and can hide a weak instability. A mode can be low because its atoms are heavy, so these shares needn't show which atom is held most loosely.", "A separate calculation of its harmonic spectrum, by frozen waves, found no imaginary mode at its own wavevectors.", "The remaining notes are on the crystal's structure and ground state.", "The crystal's relaxation moved far from the starting structure.", "Learned potentials relaxed some other structures of this formula and put them higher, and DFT didn't calculate them, so one may still be lower."]}, "run_times": {"this_property": ["Drawing of randomly displaced supercells: 2 s on 4 vCPUs (AMD EPYC).", "r²SCAN+rVV10 single point, 120 runs: from 5 s (44 atoms, 2×2×2 k-mesh) to 16 s (55 atoms, 12 k-points) on 16 vCPUs (AMD EPYC), summing to 21 min.", "r²SCAN+rVV10 single point, 12 runs (33 atoms, 12 k-points): 14 to 17 s each on 4 vCPUs (AMD EPYC), summing to 3.1 min.", "r²SCAN DFPT permittivity and Born charges with their ground state (11 atoms, 105 k-points, further k-points of its own for the field's response): 16 s on 16 vCPUs (AMD EPYC).", "phono3py and our own script, phonon Boltzmann transport with three-phonon scattering and randomly sampled four-phonon processes, after a fit of force constants to given forces (11 atoms, 770 three-phonon q-points): 12 min on 16 vCPUs (AMD EPYC).", "Together these used 9.1 vCPU-hours."]}}